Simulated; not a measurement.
{"material": "YIn on AlGaN₂(000-1)", "family": "contacts to nitride semiconductors", "design": {"semiconductor": "AlGaN2", "face": "(000-1)", "contact": "YIn"}, "name": "YIn on AlGaN₂(000-1)", "semiconductor": "AlGaN2", "semiconductor_face": "(000-1)", "contact": "YIn", "contact_structure": "relaxed from COD 1539397", "contact_space_group": "Pm-3m", "spin": "none, so any magnetic order is left out", "terminating_element": null, "segregated_element": null, "method": "Periodic cells of alternating semiconductor and contact, each with two interfaces and its own orientation of the contact, which takes the strain. The learned potential PET-MAD chose each cell's endings and arrangement. Our DFT code then relaxed all but the semiconductor's middle in r²SCAN (PAW, 480 eV). A barrier joins r²SCAN's Fermi level to the bulk's HSE06 band edges through the electrostatic potential in that middle, with spin–orbit coupling in the valence edge. It is the named face's, and the interface energy is the mean of that face's and the opposite one's. The interface energy is against the bulk semiconductor and the strained contact, whose strain energy is the learned potential's, at the chemical potentials given, which are in the middle of any range that is left free, and against the pure element for any added atoms. That with no reservoir has each cell at the potentials that favour it least, of those that the two crystals allow with the difference between the two mixed elements held as given. A relaxation has settled once its forces are under 0.12 eV/Å and the next step promises under 0.03 eV, or once they are under 0.35 eV/Å and two steps have gained under 0.03 eV.", "check_against_measurements": {"summary": "This method failed its comparison with measurements on such contacts. Against published electron barriers of 13 contacts on GaN and AlN, it was 1.16 eV off (root mean square), though studies of n-type and p-type layers differ by more than that among themselves. Within one study, the difference between two contacts was 1.00 eV off, which is worse than the 0.42 eV of predicting none. AlGaN₂, BN, most compounds and interface energies are unchecked. That comparison came before the search was made to favour stoichiometric faces, and a rerun of most of its cases was still worse than predicting none. The calculated gaps of GaN and AlN are 3.15 and 5.61 eV, against a measured 3.43 (Liu et al., MRS Proceedings) and 6.02 (Physical Review B 82, 075208, 2010). So these values are this method's, and aren't known to be a real contact's.", "properties": {}}, "notes": ["across this face the ordered alloy is a stack of pure planes, and each face is tried with only three of its four endings, so which parent compound's layer the contact meets, and a surplus of up to a plane, needn't be a preference", "on this polar face the barrier is rough, as the potential's slope in the semiconductor's middle is followed in a straight line to the face", "every interface is clean and at 0 K; the search lets the outer 3 to 4 Å of each crystal mix, which for a reactive metal can take up most or all of the contact, as that may be only 11 Å thick", "the search is short and can miss the lowest arrangement, and the barriers have no image lowering or band bending", "the k-mesh is shifted to leave out the zone's centre, so states at a band's very edge aren't sampled; a negative barrier means that the Fermi level lies in the band, and its size is rough", "VASP supplied the band edges' small steps from the k-mesh to the true extrema, and the spin–orbit shift", "the two mixed elements' chemical potentials differ as the energies of formation of AlN and GaN do, or as nearly as the contact allows", "in choosing the cells, any more or less N than a stoichiometric face has was priced at whichever end of the semiconductor's range of chemical potentials favours it least", "AlGaN₂ is an ordered crystal, which stands for the alloy with equal parts", "the search could add or remove outer atoms, so the element that meets the contact needn't be the one that usually ends this face"], "caution": "Some of these results are doubtful; see the notes after them.", "electron_barrier_eV": 1.47, "hole_barrier_eV": 2.72, "hse06_band_gap_eV": 4.18, "interface_energy_J_per_m2": 0.6, "interface_energy_with_no_reservoir_J_per_m2": 1.37, "values_are": "means over the cells", "cells_without_a_result": 0, "barrier_standard_error_eV": 0.19, "barrier_standard_error_is": "from the 0.27 eV by which such a contact's cells usually scatter", "chemical_potentials_against_the_elements_eV": {"Al": -2.6, "Ga": -0.65, "N": -0.65, "Y": -0.62, "In": -0.62}, "cells": [{"contact_face": "(100)", "contact_strains_percent": [2.6, -1.2], "area_angstrom2": 42.8, "formula": "Al19Ga20In9N43Y13", "electron_barrier_eV": 1.31, "hole_barrier_eV": 2.87, "interface_energy_J_per_m2": 0.34, "rough_electron_barrier_at_the_opposite_face_eV": 1.93, "depth_of_the_deepest_atom_whose_bonding_differs_from_the_bulks_angstrom": 5.1, "k_mesh": [6, 4, 1], "largest_force_eV_per_angstrom": 0.04, "relaxation_settled": true, "thickest_mixed_layer_angstrom": 0.7, "contact_atoms": 22, "contact_atoms_over_3.6_angstrom_from_the_semiconductors": 12, "structure_from_the_learned_potential": {"lattice_angstrom": [[4.718, 2.724, 0.0], [-6.291, 5.448, 0.0], [-0.635, -2.81, 35.266]], "species": ["In", "In", "In", "Y", "N", "Y", "Y", "N", "N", "Ga", "Ga", "N", "N", "N", "N", "Ga", "Ga", "N", "Ga", "Al", "Al", "Al", "Al", "Al", "N", "N", "N", "N", "N", "Ga", "Ga", "Ga", "Ga", "Ga", "N", "N", "N", "N", "N", "Al", "Al", "Al", "Al", "Al", "N", "N", "N", "N", "N", "Ga", "Ga", "Ga", "Ga", "Ga", "N", "N", "N", "N", "N", "Al", "Al", "Al", "Al", "Al", "N", "N", "N", "N", "N", "Ga", "Ga", "Ga", "Ga", "Ga", "N", "N", "N", "N", "N", "Al", "Al", "Al", "Al", "Y", "N", "N", "N", "N", "N", "Y", "Y", "Y", "In", "In", "In", "Y", "Y", "Y", "In", "In", "In", "Y", "Y", "Y"], "cartesian_positions_angstrom": [[-0.234, 5.315, -13.298], [-3.955, 6.301, -12.955], [-1.309, 1.542, -12.952], [-2.747, 3.862, -11.248], [-0.024, 5.436, -11.054], [-1.472, 7.161, -10.941], [0.735, 3.312, -10.951], [-1.283, 2.205, -10.702], [-3.437, 5.957, -10.694], [3.388, 3.997, -8.951], [-4.277, 6.387, -8.946], [-1.332, 8.243, -8.983], [1.751, 2.897, -8.992], [-3.077, 5.649, -7.471], [-1.364, 2.68, -7.473], [0.545, 3.487, -7.554], [-1.42, 6.893, -7.555], [0.122, 5.516, -7.332], [-2.963, 3.735, -7.636], [-3.164, 5.518, -5.468], [-1.519, 2.67, -5.468], [0.013, 5.455, -5.402], [0.014, -0.042, -5.356], [1.543, 2.756, -5.361], [-4.723, 6.373, -4.83], [-3.107, 3.652, -4.93], [-1.574, 6.311, -4.778], [3.159, 3.617, -4.83], [-0.038, 3.653, -4.777], [-4.718, 6.356, -2.846], [-3.145, 3.632, -2.846], [-1.573, 6.356, -2.846], [3.145, 3.632, -2.846], [0.0, 3.632, -2.846], [-3.145, 5.448, -2.178], [-1.573, 2.724, -2.178], [0.0, 5.448, -2.178], [0.0, 0.0, -2.178], [1.573, 2.724, -2.178], [-3.145, 5.448, -0.286], [-1.573, 2.724, -0.286], [0.0, 5.448, -0.286], [0.0, 0.0, -0.286], [1.573, 2.724, -0.286], [-4.718, 6.356, 0.286], [-3.145, 3.632, 0.286], [-1.573, 6.356, 0.286], [3.145, 3.632, 0.286], [0.0, 3.632, 0.286], [-4.718, 6.356, 2.252], [-3.145, 3.632, 2.252], [-1.573, 6.356, 2.252], [3.145, 3.632, 2.252], [0.0, 3.632, 2.252], [-3.145, 5.448, 2.919], [-1.573, 2.724, 2.919], [0.0, 5.448, 2.919], [0.0, 0.0, 2.919], [1.573, 2.724, 2.919], [-3.149, 5.45, 4.804], [-1.57, 2.733, 4.82], [0.004, 5.451, 4.796], [0.005, -0.009, 4.805], [1.571, 2.722, 4.794], [-4.721, 6.359, 5.409], [-3.16, 3.642, 5.394], [-1.57, 6.341, 5.405], [3.143, 3.619, 5.36], [0.019, 3.647, 5.401], [3.128, 3.624, 7.283], [-1.566, 6.315, 7.349], [-3.158, 3.642, 7.343], [1.566, 0.913, 7.359], [0.031, 3.666, 7.352], [-1.561, 2.724, 7.867], [-1.606, 8.152, 7.98], [-3.155, 5.452, 8.07], [1.586, 2.729, 8.086], [0.013, 5.47, 8.137], [-1.634, 8.019, 9.81], [-3.233, 5.503, 9.949], [1.656, 2.632, 9.982], [0.077, 5.568, 10.074], [-1.411, 2.678, 10.058], [1.404, 0.838, 10.503], [-1.597, 6.312, 10.674], [0.358, 3.831, 10.746], [-3.178, 3.824, 10.812], [3.21, 3.298, 10.849], [0.32, 0.156, 12.47], [-2.082, 4.861, 12.56], [1.584, 3.948, 12.617], [-0.743, 2.53, 14.403], [2.61, 1.459, 14.492], [0.253, 6.279, 14.516], [-2.06, 4.78, 16.454], [1.54, 3.918, 16.448], [0.247, 0.175, 16.455], [0.274, 6.25, 18.384], [-0.774, 2.526, 18.382], [2.631, 1.478, 18.374], [-2.136, 4.851, 20.296], [1.54, 3.898, 20.256], [0.394, 0.15, 20.326]]}, "structure_relaxed_in_r2scan": {"lattice_angstrom": [[4.718, 2.724, 0.0], [-6.291, 5.448, 0.0], [-0.65, -2.829, 35.184]], "species": ["In", "In", "In", "Y", "N", "Y", "Y", "N", "N", "Ga", "Ga", "N", "N", "N", "N", "Ga", "Ga", "N", "Ga", "Al", "Al", "Al", "Al", "Al", "N", "N", "N", "N", "N", "Ga", "Ga", "Ga", "Ga", "Ga", "N", "N", "N", "N", "N", "Al", "Al", "Al", "Al", "Al", "N", "N", "N", "N", "N", "Ga", "Ga", "Ga", "Ga", "Ga", "N", "N", "N", "N", "N", "Al", "Al", "Al", "Al", "Al", "N", "N", "N", "N", "N", "Ga", "Ga", "Ga", "Ga", "Ga", "N", "N", "N", "N", "N", "Al", "Al", "Al", "Al", "Y", "N", "N", "N", "N", "N", "Y", "Y", "Y", "In", "In", "In", "Y", "Y", "Y", "In", "In", "In", "Y", "Y", "Y"], "cartesian_positions_angstrom": [[-0.292, 5.28, -13.262], [-3.994, 6.268, -12.946], [-1.294, 1.562, -12.941], [-2.794, 3.832, -11.235], [-0.052, 5.418, -11.006], [-1.516, 7.128, -10.912], [0.697, 3.291, -10.913], [-1.316, 2.21, -10.659], [-3.461, 5.925, -10.659], [3.356, 3.976, -8.922], [-4.314, 6.365, -8.924], [-1.366, 8.219, -8.982], [1.717, 2.878, -8.984], [-3.078, 5.631, -7.463], [-1.383, 2.691, -7.464], [0.514, 3.474, -7.551], [-1.449, 6.876, -7.554], [0.109, 5.51, -7.319], [-2.987, 3.724, -7.664], [-3.163, 5.519, -5.466], [-1.52, 2.674, -5.467], [0.012, 5.455, -5.397], [0.012, -0.045, -5.366], [1.538, 2.756, -5.367], [-4.724, 6.372, -4.818], [-3.11, 3.652, -4.903], [-1.573, 6.314, -4.762], [3.156, 3.618, -4.82], [-0.038, 3.653, -4.761], [-4.718, 6.356, -2.846], [-3.145, 3.632, -2.846], [-1.573, 6.356, -2.846], [3.145, 3.632, -2.846], [0.0, 3.632, -2.846], [-3.145, 5.448, -2.178], [-1.573, 2.724, -2.178], [0.0, 5.448, -2.178], [0.0, 0.0, -2.178], [1.573, 2.724, -2.178], [-3.145, 5.448, -0.286], [-1.573, 2.724, -0.286], [0.0, 5.448, -0.286], [0.0, 0.0, -0.286], [1.573, 2.724, -0.286], [-4.718, 6.356, 0.286], [-3.145, 3.632, 0.286], [-1.573, 6.356, 0.286], [3.145, 3.632, 0.286], [0.0, 3.632, 0.286], [-4.718, 6.356, 2.252], [-3.145, 3.632, 2.252], [-1.573, 6.356, 2.252], [3.145, 3.632, 2.252], [0.0, 3.632, 2.252], [-3.145, 5.448, 2.919], [-1.573, 2.724, 2.919], [0.0, 5.448, 2.919], [0.0, 0.0, 2.919], [1.573, 2.724, 2.919], [-3.149, 5.45, 4.81], [-1.571, 2.734, 4.825], [0.005, 5.45, 4.803], [0.003, -0.007, 4.81], [1.569, 2.724, 4.801], [-4.72, 6.36, 5.397], [-3.156, 3.642, 5.391], [-1.569, 6.344, 5.393], [3.143, 3.624, 5.355], [0.016, 3.647, 5.396], [3.13, 3.628, 7.293], [-1.564, 6.317, 7.35], [-3.155, 3.643, 7.358], [1.566, 0.912, 7.36], [0.027, 3.668, 7.365], [-1.559, 2.723, 7.887], [-1.604, 8.151, 7.957], [-3.152, 5.458, 8.047], [1.586, 2.728, 8.052], [0.013, 5.474, 8.115], [-1.625, 8.024, 9.805], [-3.234, 5.524, 9.951], [1.652, 2.632, 9.961], [0.073, 5.57, 10.081], [-1.421, 2.679, 10.11], [1.397, 0.852, 10.457], [-1.596, 6.31, 10.636], [0.372, 3.837, 10.696], [-3.194, 3.846, 10.772], [3.21, 3.278, 10.804], [0.317, 0.11, 12.472], [-2.117, 4.839, 12.569], [1.564, 3.881, 12.61], [-0.806, 2.494, 14.411], [2.654, 1.458, 14.45], [0.216, 6.188, 14.488], [-2.15, 4.743, 16.43], [1.499, 3.855, 16.428], [0.344, 0.19, 16.426], [0.178, 6.137, 18.348], [-0.859, 2.489, 18.35], [2.742, 1.544, 18.347], [-2.216, 4.79, 20.272], [1.467, 3.846, 20.243], [0.438, 0.169, 20.28]]}}, {"contact_face": "(111)", "contact_strains_percent": [2.6, 2.6], "area_angstrom2": 25.7, "formula": "Al12Ga12In5N25Y7", "electron_barrier_eV": 1.62, "hole_barrier_eV": 2.56, "interface_energy_J_per_m2": 0.86, "rough_electron_barrier_at_the_opposite_face_eV": 1.84, "k_mesh": [6, 6, 1], "largest_force_eV_per_angstrom": 0.084, "relaxation_settled": true, "thickest_mixed_layer_angstrom": 0.0, "contact_atoms": 12, "contact_atoms_over_3.6_angstrom_from_the_semiconductors": 8, "structure_from_the_learned_potential": {"lattice_angstrom": [[4.718, 2.724, 0.0], [-4.718, 2.724, 0.0], [1.279, -2.226, 33.893]], "species": ["In", "Y", "In", "N", "Y", "Ga", "N", "N", "N", "Ga", "Ga", "Al", "Al", "Al", "N", "N", "N", "Ga", "Ga", "Ga", "N", "N", "N", "Al", "Al", "Al", "N", "N", "N", "Ga", "Ga", "Ga", "N", "N", "N", "Al", "Al", "Al", "N", "N", "N", "Ga", "Ga", "Ga", "N", "N", "N", "Al", "Al", "Al", "N", "N", "N", "Y", "Y", "In", "Y", "In", "Y", "In", "Y"], "cartesian_positions_angstrom": [[-1.174, 4.103, -13.324], [1.949, 4.056, -11.795], [0.412, 1.432, -10.652], [3.091, 3.605, -9.971], [-1.334, 4.148, -10.296], [3.127, 3.645, -8.009], [-1.585, 2.726, -7.34], [1.622, 2.716, -7.234], [4.69, 2.722, -7.284], [-3.206, 3.644, -7.976], [0.084, 3.595, -7.877], [-1.577, 2.725, -5.392], [-0.006, 0.002, -5.371], [1.591, 2.721, -5.35], [-3.145, 3.625, -4.821], [-1.566, 0.917, -4.815], [-0.002, 3.628, -4.831], [-3.145, 3.632, -2.846], [-1.573, 0.908, -2.846], [0.0, 3.632, -2.846], [-1.573, 2.724, -2.178], [0.0, 0.0, -2.178], [1.573, 2.724, -2.178], [-1.573, 2.724, -0.286], [0.0, 0.0, -0.286], [1.573, 2.724, -0.286], [-3.145, 3.632, 0.286], [-1.573, 0.908, 0.286], [0.0, 3.632, 0.286], [-3.145, 3.632, 2.252], [-1.573, 0.908, 2.252], [0.0, 3.632, 2.252], [-1.573, 2.724, 2.919], [0.0, 0.0, 2.919], [1.573, 2.724, 2.919], [-1.571, 2.724, 4.802], [0.002, 0.001, 4.801], [1.573, 2.724, 4.801], [-3.143, 3.632, 5.396], [-1.573, 0.906, 5.396], [-0.0, 3.634, 5.396], [-0.005, 3.639, 7.338], [3.143, 3.626, 7.338], [-3.138, 3.634, 7.339], [1.559, 2.725, 8.03], [-1.566, 2.714, 8.03], [0.006, 0.013, 8.031], [1.498, 2.754, 9.891], [-1.557, 2.647, 9.891], [0.063, 0.054, 9.892], [-3.078, 3.624, 10.574], [3.102, 3.581, 10.576], [-0.024, 3.698, 10.576], [-1.573, 4.539, 12.057], [1.572, 4.535, 12.997], [0.004, 1.813, 13.986], [-1.564, 4.534, 15.403], [1.587, 4.541, 16.491], [0.02, 1.821, 17.435], [-1.519, 4.567, 18.668], [1.638, 4.588, 19.85]]}, "structure_relaxed_in_r2scan": {"lattice_angstrom": [[4.718, 2.724, 0.0], [-4.718, 2.724, 0.0], [1.207, -2.18, 34.183]], "species": ["In", "Y", "In", "N", "Y", "Ga", "N", "N", "N", "Ga", "Ga", "Al", "Al", "Al", "N", "N", "N", "Ga", "Ga", "Ga", "N", "N", "N", "Al", "Al", "Al", "N", "N", "N", "Ga", "Ga", "Ga", "N", "N", "N", "Al", "Al", "Al", "N", "N", "N", "Ga", "Ga", "Ga", "N", "N", "N", "Al", "Al", "Al", "N", "N", "N", "Y", "Y", "In", "Y", "In", "Y", "In", "Y"], "cartesian_positions_angstrom": [[-1.185, 4.041, -13.316], [1.898, 4.077, -11.721], [0.368, 1.468, -10.631], [3.073, 3.632, -9.928], [-1.375, 4.176, -10.285], [3.122, 3.639, -7.977], [-1.582, 2.73, -7.318], [1.61, 2.703, -7.222], [4.697, 2.709, -7.283], [-3.201, 3.627, -7.98], [0.097, 3.576, -7.97], [-1.575, 2.731, -5.404], [-0.004, -0.003, -5.388], [1.58, 2.72, -5.356], [-3.146, 3.624, -4.802], [-1.568, 0.917, -4.803], [-0.003, 3.631, -4.805], [-3.145, 3.632, -2.846], [-1.573, 0.908, -2.846], [0.0, 3.632, -2.846], [-1.573, 2.724, -2.178], [0.0, 0.0, -2.178], [1.573, 2.724, -2.178], [-1.573, 2.724, -0.286], [0.0, 0.0, -0.286], [1.573, 2.724, -0.286], [-3.145, 3.632, 0.286], [-1.573, 0.908, 0.286], [0.0, 3.632, 0.286], [-3.145, 3.632, 2.252], [-1.573, 0.908, 2.252], [0.0, 3.632, 2.252], [-1.573, 2.724, 2.919], [0.0, 0.0, 2.919], [1.573, 2.724, 2.919], [-1.572, 2.723, 4.81], [0.001, 0.001, 4.81], [1.572, 2.724, 4.81], [-3.142, 3.633, 5.382], [-1.573, 0.906, 5.383], [-0.002, 3.634, 5.382], [-0.007, 3.637, 7.343], [3.145, 3.623, 7.343], [-3.136, 3.636, 7.343], [1.56, 2.73, 7.999], [-1.57, 2.709, 7.999], [0.013, 0.009, 7.999], [1.499, 2.763, 9.89], [-1.568, 2.64, 9.89], [0.072, 0.045, 9.89], [-3.076, 3.657, 10.511], [3.134, 3.56, 10.51], [-0.054, 3.679, 10.511], [-1.572, 4.539, 12.049], [1.569, 4.536, 13.967], [-0.003, 1.812, 14.203], [-1.563, 4.538, 15.698], [1.592, 4.538, 16.988], [0.027, 1.812, 17.723], [-1.534, 4.537, 19.003], [1.613, 4.56, 20.254]]}}], "notes_on_the_results": {"notes": ["in cell 1 one or more of the contact's atoms have at least four N neighbours, as in their nitride, which the mixed layer's thickness can miss; the barrier is that of this reacted interface", "in cell 1 the two interfaces together hold much more N than the semiconductor's formula gives, as the search could add and remove atoms; a real contact with less N to draw on could have another barrier", "the search could add or remove atoms at the chemical potentials given, as if from a reservoir, and the interface energy includes what that gained; had the two crystals been their only source, with pure elements left over or the alloy's proportions shifted, the same cells would give 1.37 J/m², or less if those elements reacted in turn"]}, "run_times": ["structure search with the learned potential PET-MAD, 2 runs (61 to 104 atoms): 414 to 774 s each on 16 vCPUs (AMD EPYC).", "r²SCAN relaxation in our DFT code, 2 runs (61 to 104 atoms): 118 to 159 s each on 16 vCPUs (AMD EPYC, Intel Xeon).", "r²SCAN single point in our DFT code (104 atoms): 327 s on 16 vCPUs (AMD EPYC).", "r²SCAN single point in our DFT code (61 atoms): 33 s on 16 vCPUs (AMD EPYC)."]}